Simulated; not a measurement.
{"material": "amorphous Al₀.₉Zr₀.₁O₁.₃₃N₀.₁₅ on GaN", "family": "amorphous insulators on GaN and silicon carbide", "design": {"channel": "GaN", "host": "Al", "guest": "Zr", "share": 0.1, "nitrogen": 0.1}, "what": "one periodic stack of amorphous Al₀.₉Zr₀.₁O₁.₃₃N₀.₁₅ and GaN(0001), with two interfaces", "formula": "Al46Ga120Zr5H18N128O76", "method": "Quenched from the melt with the learned potential PET-MAD, and partly relaxed in r²SCAN with the channel's inner planes held. The barriers use this stack's line-up, HSE06 edges for the channel, and dielectric-dependent PBE0 edges for the vibrating glass. The channel is two mirrored halves, whose backs are capped with hydrogen and face each other across a gap.", "check_against_measurements": {"summary": "Barriers for holes were compared with 18 photoemission values from three groups, mostly of simple oxides on GaN. A change of insulator within one group's values was 0.63 eV off, against 1.03 eV for predicting no change, but among the metal oxides alone it was hardly better than predicting no change. Barriers for electrons failed the same check (1.6 eV off, no better than no change), and oxynitrides, the interface's own dipole and the other properties are unchecked.", "properties": {"barrier for holes": {"bar": "missed, with an error in a change of 0.63 eV, where 0.5 was allowed and predicting no change gives 1.03", "least_change_taken_as_resolved": "0.65 eV"}}, "failed": {"barrier for electrons": "an error in a change of 1.63 eV, against a bar of 0.50 and 1.60 for predicting no change"}}, "known_limit": "Against 12 measured cases on GaN and SiC, ten of this method's conduction edges were within about 0.8 eV, as often high as low. MgO's was about 3 eV too low, and that of an oxide of Al and Ti 1.5 eV too high. So a change in the barrier for electrons between insulators was no better than predicting none.", "caveats": ["By our own rule, a cell is partly crystallised if its cations' strongest Bragg peak is over half a perfect crystal's. Glassy ones have 0.15 to 0.4 of it, and some lie between.", "The hybrid's gaps of these glasses can miss those of real films by about 2 eV either way. Silica's is 9.9 eV against a measured 8.9 (Afanas'ev and Stesmans, 2000), and MgO's barriers on GaN are 2.3 eV for holes and 0.1 for electrons, against a measured 1.2 and 2.8 (Supardan and colleagues, 2019)."], "against_photoemission": "This very pair wasn't compared. In the check's Al₂O₃ on GaN, the insulator's conduction edge over the channel's valence edge is 0.13 eV above the median of 3 series of measurements (whose values span 0.8 eV), and the barrier for holes is within 0.1 eV of the median of 2 series of measurements (whose values span 0.8 eV). Nitrogen moves the valence edge, and this design may miss by another amount.", "quench_ps": 13.8, "partly_crystallised": false, "strongest_bragg_peak_of_the_cations": 0.396, "barriers_ev": {"electrons": 2.631, "holes": 0.748}, "r2scan_gap_at_one_k_point_ev": 1.008, "largest_force_left_ev_angstrom": 0.05, "structure_from_learned_potential": {"lattice_angstrom": [[9.567, 5.524, 0.0], [-9.567, 5.524, 0.0], [0.0, 0.0, 45.819]], "sites_fractional": [["Ga", 0.0028, 0.5039, 0.6135], ["Ga", 0.1625, 0.8341, 0.6132], ["Ga", 0.998, 0.0042, 0.6132], ["Ga", 0.1702, 0.336, 0.612], ["Ga", 0.3319, 0.6643, 0.61], ["Ga", 0.3303, 0.1691, 0.6121], ["Ga", 0.5036, 0.5011, 0.6112], ["Ga", 0.6701, 0.8371, 0.6111], ["Ga", 0.4979, 0.0014, 0.6137], ["Ga", 0.6715, 0.3353, 0.6117], ["Ga", 0.8335, 0.6655, 0.613], ["Ga", 0.8343, 0.1695, 0.6117], ["N", 0.1672, 0.6706, 0.5983], ["N", 0.3313, 0.0006, 0.5998], ["N", 0.164, 0.1676, 0.5978], ["N", 0.3378, 0.501, 0.597], ["N", 0.5006, 0.8356, 0.5987], ["N", 0.5015, 0.3314, 0.5983], ["N", 0.6696, 0.67, 0.5987], ["N", 0.8332, 0.0035, 0.5978], ["N", 0.6646, 0.1649, 0.5988], ["N", 0.8365, 0.5021, 0.5975], ["N", 0.997, 0.8358, 0.5989], ["N", 0.0019, 0.3361, 0.5987], ["Ga", 0.1659, 0.667, 0.5557], ["Ga", 0.3329, 0.9998, 0.5563], ["Ga", 0.1659, 0.1666, 0.5556], ["Ga", 0.3339, 0.4998, 0.555], ["Ga", 0.5002, 0.834, 0.5558], ["Ga", 0.5002, 0.3327, 0.5557], ["Ga", 0.6675, 0.6671, 0.5557], ["Ga", 0.834, 0.0007, 0.5554], ["Ga", 0.6661, 0.1662, 0.5558], ["Ga", 0.8342, 0.5005, 0.5556], ["Ga", 0.9993, 0.8336, 0.5561], ["Ga", 0.0005, 0.3341, 0.5559], ["N", 0.0, 0.5, 0.5417], ["N", 0.1667, 0.8333, 0.5417], ["N", 0.0, 0.0, 0.5417], ["N", 0.1667, 0.3333, 0.5417], ["N", 0.3333, 0.6667, 0.5417], ["N", 0.3333, 0.1667, 0.5417], ["N", 0.5, 0.5, 0.5417], ["N", 0.6667, 0.8333, 0.5417], ["N", 0.5, 0.0, 0.5417], ["N", 0.6667, 0.3333, 0.5417], ["N", 0.8333, 0.6667, 0.5417], ["N", 0.8333, 0.1667, 0.5417], ["Ga", 0.0, 0.5, 0.499], ["Ga", 0.1667, 0.8333, 0.499], ["Ga", 0.0, 0.0, 0.499], ["Ga", 0.1667, 0.3333, 0.499], ["Ga", 0.3333, 0.6667, 0.499], ["Ga", 0.3333, 0.1667, 0.499], ["Ga", 0.5, 0.5, 0.499], ["Ga", 0.6667, 0.8333, 0.499], ["Ga", 0.5, 0.0, 0.499], ["Ga", 0.6667, 0.3333, 0.499], ["Ga", 0.8333, 0.6667, 0.499], ["Ga", 0.8333, 0.1667, 0.499], ["N", 0.1667, 0.6667, 0.485], ["N", 0.3333, 1.0, 0.485], ["N", 0.1667, 0.1667, 0.485], ["N", 0.3333, 0.5, 0.485], ["N", 0.5, 0.8333, 0.485], ["N", 0.5, 0.3333, 0.485], ["N", 0.6667, 0.6667, 0.485], ["N", 0.8333, 1.0, 0.485], ["N", 0.6667, 0.1667, 0.485], ["N", 0.8333, 0.5, 0.485], ["N", 0.0, 0.8333, 0.485], ["N", 1.0, 0.3333, 0.485], ["Ga", 0.1667, 0.6667, 0.4423], ["Ga", 0.3333, 1.0, 0.4423], ["Ga", 0.1667, 0.1667, 0.4423], ["Ga", 0.3333, 0.5, 0.4423], ["Ga", 0.5, 0.8333, 0.4423], ["Ga", 0.5, 0.3333, 0.4423], ["Ga", 0.6667, 0.6667, 0.4423], ["Ga", 0.8333, 1.0, 0.4423], ["Ga", 0.6667, 0.1667, 0.4423], ["Ga", 0.8333, 0.5, 0.4423], ["Ga", 0.0, 0.8333, 0.4423], ["Ga", 1.0, 0.3333, 0.4423], ["N", 0.0, 0.5, 0.4283], ["N", 0.1667, 0.8333, 0.4283], ["N", 0.0, 0.0, 0.4283], ["N", 0.1667, 0.3333, 0.4283], ["N", 0.3333, 0.6667, 0.4283], ["N", 0.3333, 0.1667, 0.4283], ["N", 0.5, 0.5, 0.4283], ["N", 0.6667, 0.8333, 0.4283], ["N", 0.5, 0.0, 0.4283], ["N", 0.6667, 0.3333, 0.4283], ["N", 0.8333, 0.6667, 0.4283], ["N", 0.8333, 0.1667, 0.4283], ["Ga", 0.0, 0.5, 0.3856], ["Ga", 0.1667, 0.8333, 0.3856], ["Ga", 0.0, 0.0, 0.3856], ["Ga", 0.1667, 0.3333, 0.3856], ["Ga", 0.3333, 0.6667, 0.3856], ["Ga", 0.3333, 0.1667, 0.3856], ["Ga", 0.5, 0.5, 0.3856], ["Ga", 0.6667, 0.8333, 0.3856], ["Ga", 0.5, 0.0, 0.3856], ["Ga", 0.6667, 0.3333, 0.3856], ["Ga", 0.8333, 0.6667, 0.3856], ["Ga", 0.8333, 0.1667, 0.3856], ["N", 0.1667, 0.6667, 0.3717], ["N", 0.3333, 1.0, 0.3717], ["N", 0.1667, 0.1667, 0.3717], ["N", 0.3333, 0.5, 0.3717], ["N", 0.5, 0.8333, 0.3717], ["N", 0.5, 0.3333, 0.3717], ["N", 0.6667, 0.6667, 0.3717], ["N", 0.8333, 1.0, 0.3717], ["N", 0.6667, 0.1667, 0.3717], ["N", 0.8333, 0.5, 0.3717], ["N", 0.0, 0.8333, 0.3717], ["N", 1.0, 0.3333, 0.3717], ["H", 0.3333, 1.0, 0.3494], ["H", 0.1667, 0.1667, 0.3494], ["H", 0.3333, 0.5, 0.3494], ["H", 0.5, 0.8333, 0.3494], ["H", 0.6667, 0.6667, 0.3494], ["H", 0.6667, 0.1667, 0.3494], ["H", 0.8333, 0.5, 0.3494], ["H", 0.0, 0.8333, 0.3494], ["H", 1.0, 0.3333, 0.3494], ["Ga", 0.0038, 0.5024, 0.9996], ["Ga", 0.1729, 0.8374, 0.999], ["Ga", 0.0028, 0.9994, 0.0077], ["Ga", 0.1702, 0.3384, 0.0001], ["Ga", 0.3314, 0.6661, 0.9983], ["Ga", 0.3411, 0.1743, 0.0006], ["Ga", 0.506, 0.5059, 1.0], ["Ga", 0.6679, 0.8316, 0.9958], ["Ga", 0.4999, 0.0039, 0.9994], ["Ga", 0.6701, 0.334, 0.0012], ["Ga", 0.8383, 0.6695, 0.002], ["Ga", 0.8373, 0.1695, 0.9996], ["N", 0.1687, 0.6668, 0.0147], ["N", 0.3365, 0.0067, 0.0145], ["N", 0.1702, 0.1705, 0.0131], ["N", 0.3358, 0.5023, 0.0137], ["N", 0.5016, 0.8349, 0.0116], ["N", 0.5069, 0.3403, 0.0148], ["N", 0.6709, 0.6711, 0.014], ["N", 0.8345, 0.0008, 0.013], ["N", 0.6699, 0.1654, 0.0141], ["N", 0.8356, 0.5003, 0.0144], ["N", 0.0065, 0.8364, 0.0158], ["N", 0.0027, 0.3332, 0.0139], ["Ga", 0.1672, 0.6665, 0.0564], ["Ga", 0.3335, 0.0002, 0.0566], ["Ga", 0.1691, 0.1691, 0.0574], ["Ga", 0.334, 0.5014, 0.0564], ["Ga", 0.4999, 0.8332, 0.0553], ["Ga", 0.5016, 0.335, 0.057], ["Ga", 0.6669, 0.6675, 0.0564], ["Ga", 0.8308, 0.9995, 0.0569], ["Ga", 0.6665, 0.166, 0.0567], ["Ga", 0.8339, 0.4996, 0.0568], ["Ga", 0.0014, 0.832, 0.0581], ["Ga", 0.0003, 0.3338, 0.0565], ["N", 0.0, 0.5, 0.0707], ["N", 0.1667, 0.8333, 0.0707], ["N", 0.0, 0.0, 0.0707], ["N", 0.1667, 0.3333, 0.0707], ["N", 0.3333, 0.6667, 0.0707], ["N", 0.3333, 0.1667, 0.0707], ["N", 0.5, 0.5, 0.0707], ["N", 0.6667, 0.8333, 0.0707], ["N", 0.5, 0.0, 0.0707], ["N", 0.6667, 0.3333, 0.0707], ["N", 0.8333, 0.6667, 0.0707], ["N", 0.8333, 0.1667, 0.0707], ["Ga", 0.0, 0.5, 0.1134], ["Ga", 0.1667, 0.8333, 0.1134], ["Ga", 0.0, 0.0, 0.1134], ["Ga", 0.1667, 0.3333, 0.1134], ["Ga", 0.3333, 0.6667, 0.1134], ["Ga", 0.3333, 0.1667, 0.1134], ["Ga", 0.5, 0.5, 0.1134], ["Ga", 0.6667, 0.8333, 0.1134], ["Ga", 0.5, 0.0, 0.1134], ["Ga", 0.6667, 0.3333, 0.1134], ["Ga", 0.8333, 0.6667, 0.1134], ["Ga", 0.8333, 0.1667, 0.1134], ["N", 0.1667, 0.6667, 0.1273], ["N", 0.3333, 1.0, 0.1273], ["N", 0.1667, 0.1667, 0.1273], ["N", 0.3333, 0.5, 0.1273], ["N", 0.5, 0.8333, 0.1273], ["N", 0.5, 0.3333, 0.1273], ["N", 0.6667, 0.6667, 0.1273], ["N", 0.8333, 1.0, 0.1273], ["N", 0.6667, 0.1667, 0.1273], ["N", 0.8333, 0.5, 0.1273], ["N", 0.0, 0.8333, 0.1273], ["N", 1.0, 0.3333, 0.1273], ["Ga", 0.1667, 0.6667, 0.17], ["Ga", 0.3333, 1.0, 0.17], ["Ga", 0.1667, 0.1667, 0.17], ["Ga", 0.3333, 0.5, 0.17], ["Ga", 0.5, 0.8333, 0.17], ["Ga", 0.5, 0.3333, 0.17], ["Ga", 0.6667, 0.6667, 0.17], ["Ga", 0.8333, 1.0, 0.17], ["Ga", 0.6667, 0.1667, 0.17], ["Ga", 0.8333, 0.5, 0.17], ["Ga", 0.0, 0.8333, 0.17], ["Ga", 1.0, 0.3333, 0.17], ["N", 0.0, 0.5, 0.184], ["N", 0.1667, 0.8333, 0.184], ["N", 0.0, 0.0, 0.184], ["N", 0.1667, 0.3333, 0.184], ["N", 0.3333, 0.6667, 0.184], ["N", 0.3333, 0.1667, 0.184], ["N", 0.5, 0.5, 0.184], ["N", 0.6667, 0.8333, 0.184], ["N", 0.5, 0.0, 0.184], ["N", 0.6667, 0.3333, 0.184], ["N", 0.8333, 0.6667, 0.184], ["N", 0.8333, 0.1667, 0.184], ["Ga", 0.0, 0.5, 0.2267], ["Ga", 0.1667, 0.8333, 0.2267], ["Ga", 0.0, 0.0, 0.2267], ["Ga", 0.1667, 0.3333, 0.2267], ["Ga", 0.3333, 0.6667, 0.2267], ["Ga", 0.3333, 0.1667, 0.2267], ["Ga", 0.5, 0.5, 0.2267], ["Ga", 0.6667, 0.8333, 0.2267], ["Ga", 0.5, 0.0, 0.2267], ["Ga", 0.6667, 0.3333, 0.2267], ["Ga", 0.8333, 0.6667, 0.2267], ["Ga", 0.8333, 0.1667, 0.2267], ["N", 0.1667, 0.6667, 0.2407], ["N", 0.3333, 1.0, 0.2407], ["N", 0.1667, 0.1667, 0.2407], ["N", 0.3333, 0.5, 0.2407], ["N", 0.5, 0.8333, 0.2407], ["N", 0.5, 0.3333, 0.2407], ["N", 0.6667, 0.6667, 0.2407], ["N", 0.8333, 1.0, 0.2407], ["N", 0.6667, 0.1667, 0.2407], ["N", 0.8333, 0.5, 0.2407], ["N", 0.0, 0.8333, 0.2407], ["N", 1.0, 0.3333, 0.2407], ["H", 0.3333, 1.0, 0.263], ["H", 0.1667, 0.1667, 0.263], ["H", 0.3333, 0.5, 0.263], ["H", 0.5, 0.8333, 0.263], ["H", 0.6667, 0.6667, 0.263], ["H", 0.6667, 0.1667, 0.263], ["H", 0.8333, 0.5, 0.263], ["H", 0.0, 0.8333, 0.263], ["H", 1.0, 0.3333, 0.263], ["O", 0.3906, 0.8599, 0.9085], ["O", 0.7304, 0.2354, 0.7582], ["O", 0.3756, 0.1176, 0.8583], ["O", 0.2253, 0.359, 0.752], ["Al", 0.8448, 0.7921, 0.9367], ["O", 0.8269, 0.3732, 0.704], ["Al", 0.8968, 0.8235, 0.8247], ["N", 0.9941, 0.4904, 0.9584], ["O", 0.9744, 0.3257, 0.8467], ["O", 0.8278, 0.6319, 0.6535], ["Al", 0.6789, 0.6764, 0.8781], ["O", 0.8357, 0.7749, 0.7491], ["N", 0.0863, 0.918, 0.8213], ["O", 0.7089, 0.3499, 0.6517], ["Al", 0.7738, 0.01, 0.9362], ["Al", 0.3795, 0.7987, 0.8403], ["Al", 0.5673, 0.5762, 0.8127], ["O", 0.1414, 0.4841, 0.7973], ["Al", 0.833, 0.3351, 0.9439], ["O", 0.4843, 0.969, 0.6544], ["O", 0.8823, 0.6973, 0.9635], ["O", 0.1834, 0.3451, 0.9578], ["Al", 0.6454, 0.1062, 0.7864], ["O", 0.8432, 0.8178, 0.8644], ["N", 0.9382, 0.0026, 0.9245], ["Al", 0.8556, 0.3362, 0.6677], ["O", 0.3551, 0.5205, 0.6974], ["Al", 0.5519, 0.6677, 0.9311], ["O", 0.4954, 0.2499, 0.9091], ["O", 0.03, 0.4431, 0.7471], ["O", 0.3428, 0.6644, 0.6505], ["N", 0.2561, 0.3325, 0.8621], ["Al", 0.3606, 0.3701, 0.9401], ["O", 0.2941, 0.17, 0.6515], ["O", 0.4137, 0.7982, 0.8047], ["O", 0.5234, 0.9567, 0.8563], ["O", 0.6894, 0.0532, 0.9104], ["Al", 0.3556, 0.6624, 0.7159], ["O", 0.1143, 0.0682, 0.7599], ["O", 0.6693, 0.8646, 0.6524], ["O", 0.1414, 0.0151, 0.88], ["Al", 0.4984, 0.1812, 0.9446], ["Al", 0.0697, 0.2889, 0.8719], ["O", 0.5382, 0.5879, 0.8522], ["O", 0.7804, 0.6505, 0.8152], ["Al", 0.1654, 0.6584, 0.8761], ["O", 0.7774, 0.5023, 0.7561], ["O", 0.8554, 0.4345, 0.8093], ["O", 0.7154, 0.5217, 0.8761], ["O", 0.2898, 0.2012, 0.8039], ["Al", 0.9087, 0.1118, 0.8269], ["Zr", 0.166, 0.01, 0.6802], ["Al", 0.2067, 0.9556, 0.8501], ["O", 0.3031, 0.6312, 0.8621], ["O", 0.6074, 0.7169, 0.7908], ["O", 0.4705, 0.0145, 0.9589], ["O", 0.685, 0.272, 0.8593], ["Al", 0.0109, 0.5071, 0.7133], ["Al", 0.4591, 0.9916, 0.6933], ["O", 0.8319, 0.172, 0.6535], ["O", 0.2118, 0.3775, 0.6508], ["O", 0.6982, 0.535, 0.7063], ["O", 0.5304, 0.4875, 0.6508], ["Al", 0.7331, 0.1007, 0.7329], ["Al", 0.0713, 0.3172, 0.7308], ["Al", 0.3785, 0.5255, 0.8726], ["Al", 0.2849, 0.513, 0.7764], ["Al", 0.4596, 0.2423, 0.7923], ["O", 0.1347, 0.6209, 0.9134], ["O", 0.5767, 0.7656, 0.8945], ["Al", 0.2928, 0.1896, 0.8825], ["O", 0.3044, 0.9852, 0.7007], ["O", 0.6043, 0.1214, 0.7116], ["O", 0.7951, 0.0126, 0.7067], ["O", 0.3842, 0.6625, 0.7535], ["O", 0.8463, 0.1786, 0.9577], ["Al", 0.6668, 0.4753, 0.6696], ["O", 0.0631, 0.3315, 0.91], ["O", 0.997, 0.9241, 0.7047], ["N", 0.519, 0.1282, 0.8056], ["O", 0.0499, 0.3618, 0.6955], ["O", 0.3822, 0.2288, 0.9616], ["Al", 0.8791, 0.5783, 0.8927], ["Al", 0.1517, 0.5024, 0.9376], ["Al", 0.5209, 0.7957, 0.7778], ["O", 0.7964, 0.1537, 0.8082], ["O", 0.4679, 0.8301, 0.7003], ["O", 0.494, 0.5184, 0.96], ["Al", 0.9656, 0.9714, 0.8842], ["O", 0.578, 0.4193, 0.8025], ["Al", 0.1863, 0.507, 0.6713], ["N", 0.687, 0.8331, 0.955], ["O", 0.9256, 0.1719, 0.748], ["O", 0.9605, 0.7295, 0.9133], ["O", 0.5135, 0.315, 0.6917], ["Al", 0.0285, 0.6782, 0.9441], ["O", 0.6688, 0.2975, 0.9606], ["O", 0.2233, 0.2018, 0.7074], ["O", 0.98, 0.5594, 0.8652], ["O", 0.9758, 0.6509, 0.7079], ["O", 0.3744, 0.4803, 0.8045], ["O", 0.2417, 0.2261, 0.9171], ["N", 0.015, 0.5096, 0.6552], ["Al", 0.7596, 0.5091, 0.7943], ["Zr", 0.6373, 0.3271, 0.7262], ["Al", 0.4946, 0.8149, 0.6627], ["O", 0.4412, 0.2551, 0.753], ["Al", 0.1007, 0.06, 0.799], ["O", 0.3161, 0.6602, 0.9569], ["Al", 0.8652, 0.3954, 0.8464], ["O", 0.8904, 0.965, 0.8072], ["O", 0.701, 0.6618, 0.9169], ["O", 0.9754, 0.015, 0.653], ["Al", 0.8343, 0.6402, 0.7297], ["Al", 0.5306, 0.1181, 0.8443], ["O", 0.3976, 0.5112, 0.9121], ["O", 0.1915, 0.6213, 0.7023], ["Zr", 0.9547, 0.3439, 0.7865], ["O", 0.6276, 0.9676, 0.7618], ["Al", 0.8273, 0.0155, 0.6685], ["Al", 0.0782, 0.1972, 0.9299], ["Zr", 0.3574, 0.3563, 0.6781], ["Al", 0.6502, 0.3488, 0.8897], ["N", 0.1794, 0.8263, 0.9594], ["Al", 0.3328, 0.8365, 0.9433], ["O", 0.2353, 0.8136, 0.8552], ["O", 0.9552, 0.1041, 0.8646], ["Al", 0.2669, 0.2193, 0.7453], ["O", 0.0752, 0.2164, 0.809], ["O", 0.1202, 0.8277, 0.6536], ["Al", 0.9926, 0.6629, 0.6684], ["Zr", 0.921, 0.9665, 0.7379], ["Al", 0.2527, 0.3232, 0.8214], ["Al", 0.5514, 0.9138, 0.8928], ["O", 0.8065, 0.4059, 0.9109]]}, "structure_after_r2scan": {"lattice_angstrom": [[9.567, 5.524, 0.0], [-9.567, 5.524, 0.0], [0.0, 0.0, 45.819]], "sites_fractional": [["Ga", 0.001, 0.5009, 0.6138], ["Ga", 0.1606, 0.8313, 0.6135], ["Ga", 0.9963, 0.0018, 0.6133], ["Ga", 0.1686, 0.3337, 0.6121], ["Ga", 0.3301, 0.6618, 0.6102], ["Ga", 0.3282, 0.1663, 0.6123], ["Ga", 0.5019, 0.4985, 0.6116], ["Ga", 0.6683, 0.8348, 0.6112], ["Ga", 0.4964, 0.9987, 0.614], ["Ga", 0.6701, 0.3328, 0.6118], ["Ga", 0.832, 0.6628, 0.6134], ["Ga", 0.8327, 0.1666, 0.6119], ["N", 0.1656, 0.6684, 0.5984], ["N", 0.3298, 0.998, 0.6], ["N", 0.1624, 0.1654, 0.5978], ["N", 0.3367, 0.4991, 0.5971], ["N", 0.4991, 0.8335, 0.5987], ["N", 0.5, 0.3291, 0.5984], ["N", 0.6683, 0.6678, 0.5989], ["N", 0.8315, 0.0012, 0.5978], ["N", 0.6633, 0.1624, 0.5989], ["N", 0.835, 0.5, 0.5976], ["N", 0.9955, 0.8335, 0.5991], ["N", 0.0003, 0.3335, 0.5988], ["Ga", 0.1657, 0.6669, 0.5559], ["Ga", 0.3327, 0.9995, 0.5565], ["Ga", 0.1657, 0.1665, 0.5557], ["Ga", 0.3339, 0.4996, 0.5552], ["Ga", 0.5, 0.8338, 0.5559], ["Ga", 0.5, 0.3324, 0.5558], ["Ga", 0.6675, 0.6668, 0.5559], ["Ga", 0.8338, 0.0006, 0.5555], ["Ga", 0.666, 0.1659, 0.556], ["Ga", 0.8341, 0.5004, 0.5557], ["Ga", 0.9991, 0.8333, 0.5564], ["Ga", 0.0003, 0.3339, 0.5561], ["N", 0.0, 0.5, 0.5417], ["N", 0.1667, 0.8333, 0.5417], ["N", 0.0, 0.0, 0.5417], ["N", 0.1667, 0.3333, 0.5417], ["N", 0.3333, 0.6667, 0.5417], ["N", 0.3333, 0.1667, 0.5417], ["N", 0.5, 0.5, 0.5417], ["N", 0.6667, 0.8333, 0.5417], ["N", 0.5, 0.0, 0.5417], ["N", 0.6667, 0.3333, 0.5417], ["N", 0.8333, 0.6667, 0.5417], ["N", 0.8333, 0.1667, 0.5417], ["Ga", 0.0, 0.5, 0.499], ["Ga", 0.1667, 0.8333, 0.499], ["Ga", 0.0, 0.0, 0.499], ["Ga", 0.1667, 0.3333, 0.499], ["Ga", 0.3333, 0.6667, 0.499], ["Ga", 0.3333, 0.1667, 0.499], ["Ga", 0.5, 0.5, 0.499], ["Ga", 0.6667, 0.8333, 0.499], ["Ga", 0.5, 0.0, 0.499], ["Ga", 0.6667, 0.3333, 0.499], ["Ga", 0.8333, 0.6667, 0.499], ["Ga", 0.8333, 0.1667, 0.499], ["N", 0.1667, 0.6667, 0.485], ["N", 0.3333, 1.0, 0.485], ["N", 0.1667, 0.1667, 0.485], ["N", 0.3333, 0.5, 0.485], ["N", 0.5, 0.8333, 0.485], ["N", 0.5, 0.3333, 0.485], ["N", 0.6667, 0.6667, 0.485], ["N", 0.8333, 1.0, 0.485], ["N", 0.6667, 0.1667, 0.485], ["N", 0.8333, 0.5, 0.485], ["N", 0.0, 0.8333, 0.485], ["N", 1.0, 0.3333, 0.485], ["Ga", 0.1667, 0.6667, 0.4423], ["Ga", 0.3333, 1.0, 0.4423], ["Ga", 0.1667, 0.1667, 0.4423], ["Ga", 0.3333, 0.5, 0.4423], ["Ga", 0.5, 0.8333, 0.4423], ["Ga", 0.5, 0.3333, 0.4423], ["Ga", 0.6667, 0.6667, 0.4423], ["Ga", 0.8333, 1.0, 0.4423], ["Ga", 0.6667, 0.1667, 0.4423], ["Ga", 0.8333, 0.5, 0.4423], ["Ga", 0.0, 0.8333, 0.4423], ["Ga", 1.0, 0.3333, 0.4423], ["N", 0.0, 0.5, 0.4283], ["N", 0.1667, 0.8333, 0.4283], ["N", 0.0, 0.0, 0.4283], ["N", 0.1667, 0.3333, 0.4283], ["N", 0.3333, 0.6667, 0.4283], ["N", 0.3333, 0.1667, 0.4283], ["N", 0.5, 0.5, 0.4283], ["N", 0.6667, 0.8333, 0.4283], ["N", 0.5, 0.0, 0.4283], ["N", 0.6667, 0.3333, 0.4283], ["N", 0.8333, 0.6667, 0.4283], ["N", 0.8333, 0.1667, 0.4283], ["Ga", 0.0, 0.5, 0.3856], ["Ga", 0.1667, 0.8333, 0.3856], ["Ga", 0.0, 0.0, 0.3856], ["Ga", 0.1667, 0.3333, 0.3856], ["Ga", 0.3333, 0.6667, 0.3856], ["Ga", 0.3333, 0.1667, 0.3856], ["Ga", 0.5, 0.5, 0.3856], ["Ga", 0.6667, 0.8333, 0.3856], ["Ga", 0.5, 0.0, 0.3856], ["Ga", 0.6667, 0.3333, 0.3856], ["Ga", 0.8333, 0.6667, 0.3856], ["Ga", 0.8333, 0.1667, 0.3856], ["N", 0.1667, 0.6667, 0.3717], ["N", 0.3333, 1.0, 0.3717], ["N", 0.1667, 0.1667, 0.3717], ["N", 0.3333, 0.5, 0.3717], ["N", 0.5, 0.8333, 0.3717], ["N", 0.5, 0.3333, 0.3717], ["N", 0.6667, 0.6667, 0.3717], ["N", 0.8333, 1.0, 0.3717], ["N", 0.6667, 0.1667, 0.3717], ["N", 0.8333, 0.5, 0.3717], ["N", 0.0, 0.8333, 0.3717], ["N", 1.0, 0.3333, 0.3717], ["H", 0.3333, 1.0, 0.3494], ["H", 0.1667, 0.1667, 0.3494], ["H", 0.3333, 0.5, 0.3494], ["H", 0.5, 0.8333, 0.3494], ["H", 0.6667, 0.6667, 0.3494], ["H", 0.6667, 0.1667, 0.3494], ["H", 0.8333, 0.5, 0.3494], ["H", 0.0, 0.8333, 0.3494], ["H", 1.0, 0.3333, 0.3494], ["Ga", 0.0013, 0.5004, 0.9992], ["Ga", 0.1706, 0.8354, 0.9984], ["Ga", 0.0007, 0.9979, 0.0072], ["Ga", 0.1682, 0.3366, 0.9996], ["Ga", 0.3287, 0.6634, 0.9981], ["Ga", 0.3394, 0.1727, 0.0005], ["Ga", 0.504, 0.5042, 0.9995], ["Ga", 0.6652, 0.8295, 0.9954], ["Ga", 0.4979, 0.0021, 0.9995], ["Ga", 0.6681, 0.3324, 0.001], ["Ga", 0.8364, 0.668, 0.0016], ["Ga", 0.835, 0.1675, 0.9993], ["N", 0.1666, 0.6648, 0.0145], ["N", 0.3343, 0.005, 0.0145], ["N", 0.1686, 0.1692, 0.013], ["N", 0.334, 0.5004, 0.0135], ["N", 0.499, 0.8328, 0.0116], ["N", 0.5055, 0.3392, 0.0147], ["N", 0.6691, 0.6695, 0.0137], ["N", 0.8324, 0.9991, 0.0129], ["N", 0.6682, 0.1642, 0.0141], ["N", 0.8338, 0.4989, 0.0142], ["N", 0.0047, 0.8349, 0.0156], ["N", 0.0011, 0.3315, 0.0137], ["Ga", 0.167, 0.6662, 0.0562], ["Ga", 0.3332, 1.0, 0.0565], ["Ga", 0.1688, 0.1689, 0.0572], ["Ga", 0.3337, 0.5012, 0.0562], ["Ga", 0.4994, 0.8328, 0.0552], ["Ga", 0.5016, 0.3351, 0.0568], ["Ga", 0.6666, 0.6672, 0.0561], ["Ga", 0.8306, 0.9995, 0.0566], ["Ga", 0.6663, 0.1658, 0.0566], ["Ga", 0.8337, 0.4996, 0.0566], ["Ga", 0.0013, 0.8319, 0.0577], ["Ga", 0.0002, 0.3337, 0.0563], ["N", 0.0, 0.5, 0.0707], ["N", 0.1667, 0.8333, 0.0707], ["N", 0.0, 0.0, 0.0707], ["N", 0.1667, 0.3333, 0.0707], ["N", 0.3333, 0.6667, 0.0707], ["N", 0.3333, 0.1667, 0.0707], ["N", 0.5, 0.5, 0.0707], ["N", 0.6667, 0.8333, 0.0707], ["N", 0.5, 0.0, 0.0707], ["N", 0.6667, 0.3333, 0.0707], ["N", 0.8333, 0.6667, 0.0707], ["N", 0.8333, 0.1667, 0.0707], ["Ga", 0.0, 0.5, 0.1134], ["Ga", 0.1667, 0.8333, 0.1134], ["Ga", 0.0, 0.0, 0.1134], ["Ga", 0.1667, 0.3333, 0.1134], ["Ga", 0.3333, 0.6667, 0.1134], ["Ga", 0.3333, 0.1667, 0.1134], ["Ga", 0.5, 0.5, 0.1134], ["Ga", 0.6667, 0.8333, 0.1134], ["Ga", 0.5, 0.0, 0.1134], ["Ga", 0.6667, 0.3333, 0.1134], ["Ga", 0.8333, 0.6667, 0.1134], ["Ga", 0.8333, 0.1667, 0.1134], ["N", 0.1667, 0.6667, 0.1273], ["N", 0.3333, 1.0, 0.1273], ["N", 0.1667, 0.1667, 0.1273], ["N", 0.3333, 0.5, 0.1273], ["N", 0.5, 0.8333, 0.1273], ["N", 0.5, 0.3333, 0.1273], ["N", 0.6667, 0.6667, 0.1273], ["N", 0.8333, 1.0, 0.1273], ["N", 0.6667, 0.1667, 0.1273], ["N", 0.8333, 0.5, 0.1273], ["N", 0.0, 0.8333, 0.1273], ["N", 1.0, 0.3333, 0.1273], ["Ga", 0.1667, 0.6667, 0.17], ["Ga", 0.3333, 1.0, 0.17], ["Ga", 0.1667, 0.1667, 0.17], ["Ga", 0.3333, 0.5, 0.17], ["Ga", 0.5, 0.8333, 0.17], ["Ga", 0.5, 0.3333, 0.17], ["Ga", 0.6667, 0.6667, 0.17], ["Ga", 0.8333, 1.0, 0.17], ["Ga", 0.6667, 0.1667, 0.17], ["Ga", 0.8333, 0.5, 0.17], ["Ga", 0.0, 0.8333, 0.17], ["Ga", 1.0, 0.3333, 0.17], ["N", 0.0, 0.5, 0.184], ["N", 0.1667, 0.8333, 0.184], ["N", 0.0, 0.0, 0.184], ["N", 0.1667, 0.3333, 0.184], ["N", 0.3333, 0.6667, 0.184], ["N", 0.3333, 0.1667, 0.184], ["N", 0.5, 0.5, 0.184], ["N", 0.6667, 0.8333, 0.184], ["N", 0.5, 0.0, 0.184], ["N", 0.6667, 0.3333, 0.184], ["N", 0.8333, 0.6667, 0.184], ["N", 0.8333, 0.1667, 0.184], ["Ga", 0.0, 0.5, 0.2267], ["Ga", 0.1667, 0.8333, 0.2267], ["Ga", 0.0, 0.0, 0.2267], ["Ga", 0.1667, 0.3333, 0.2267], ["Ga", 0.3333, 0.6667, 0.2267], ["Ga", 0.3333, 0.1667, 0.2267], ["Ga", 0.5, 0.5, 0.2267], ["Ga", 0.6667, 0.8333, 0.2267], ["Ga", 0.5, 0.0, 0.2267], ["Ga", 0.6667, 0.3333, 0.2267], ["Ga", 0.8333, 0.6667, 0.2267], ["Ga", 0.8333, 0.1667, 0.2267], ["N", 0.1667, 0.6667, 0.2407], ["N", 0.3333, 1.0, 0.2407], ["N", 0.1667, 0.1667, 0.2407], ["N", 0.3333, 0.5, 0.2407], ["N", 0.5, 0.8333, 0.2407], ["N", 0.5, 0.3333, 0.2407], ["N", 0.6667, 0.6667, 0.2407], ["N", 0.8333, 1.0, 0.2407], ["N", 0.6667, 0.1667, 0.2407], ["N", 0.8333, 0.5, 0.2407], ["N", 0.0, 0.8333, 0.2407], ["N", 1.0, 0.3333, 0.2407], ["H", 0.3333, 1.0, 0.263], ["H", 0.1667, 0.1667, 0.263], ["H", 0.3333, 0.5, 0.263], ["H", 0.5, 0.8333, 0.263], ["H", 0.6667, 0.6667, 0.263], ["H", 0.6667, 0.1667, 0.263], ["H", 0.8333, 0.5, 0.263], ["H", 0.0, 0.8333, 0.263], ["H", 1.0, 0.3333, 0.263], ["O", 0.389, 0.8573, 0.9088], ["O", 0.7242, 0.2243, 0.7586], ["O", 0.3685, 0.1084, 0.8583], ["O", 0.2204, 0.3497, 0.7516], ["Al", 0.8406, 0.7874, 0.9362], ["O", 0.823, 0.3666, 0.7042], ["Al", 0.8924, 0.8111, 0.8239], ["N", 0.9893, 0.4853, 0.958], ["O", 0.9745, 0.3274, 0.8467], ["O", 0.8254, 0.6255, 0.6536], ["Al", 0.6701, 0.6694, 0.8778], ["O", 0.8299, 0.7643, 0.7493], ["N", 0.0816, 0.9065, 0.821], ["O", 0.7081, 0.3449, 0.6516], ["Al", 0.7693, 0.0051, 0.9359], ["Al", 0.373, 0.7889, 0.8408], ["Al", 0.561, 0.5647, 0.8127], ["O", 0.1381, 0.4716, 0.7974], ["Al", 0.828, 0.3298, 0.9435], ["O", 0.4817, 0.9633, 0.6546], ["O", 0.8794, 0.6944, 0.9631], ["O", 0.1791, 0.3398, 0.9574], ["Al", 0.6391, 0.0953, 0.7868], ["O", 0.8354, 0.8087, 0.8636], ["N", 0.9326, 0.9963, 0.9241], ["Al", 0.8538, 0.3299, 0.6683], ["O", 0.3505, 0.5148, 0.6969], ["Al", 0.5475, 0.6628, 0.9307], ["O", 0.4909, 0.2408, 0.9092], ["O", 0.0221, 0.4322, 0.7478], ["O", 0.3402, 0.6599, 0.6505], ["N", 0.2477, 0.3202, 0.8617], ["Al", 0.3564, 0.3646, 0.9396], ["O", 0.2889, 0.1631, 0.6515], ["O", 0.4077, 0.7873, 0.8053], ["O", 0.5172, 0.9484, 0.8563], ["O", 0.6864, 0.0497, 0.91], ["Al", 0.3513, 0.6553, 0.7163], ["O", 0.1098, 0.0589, 0.7594], ["O", 0.6664, 0.8604, 0.6525], ["O", 0.1329, 0.005, 0.8798], ["Al", 0.4942, 0.1765, 0.9447], ["Al", 0.0608, 0.2789, 0.871], ["O", 0.5298, 0.5792, 0.852], ["O", 0.7742, 0.6384, 0.815], ["Al", 0.1538, 0.6454, 0.8754], ["O", 0.7721, 0.4915, 0.7561], ["O", 0.8489, 0.4229, 0.8092], ["O", 0.7036, 0.5123, 0.8762], ["O", 0.2832, 0.1898, 0.8034], ["Al", 0.8991, 0.0903, 0.8253], ["Zr", 0.161, 0.0034, 0.6808], ["Al", 0.1997, 0.9452, 0.8501], ["O", 0.2939, 0.6195, 0.8621], ["O", 0.5994, 0.7038, 0.7905], ["O", 0.4669, 0.0109, 0.9592], ["O", 0.6787, 0.2641, 0.859], ["Al", 0.0063, 0.4996, 0.7142], ["Al", 0.4553, 0.985, 0.6936], ["O", 0.8297, 0.1662, 0.6535], ["O", 0.2087, 0.3717, 0.6509], ["O", 0.6935, 0.5272, 0.7065], ["O", 0.5279, 0.4808, 0.6509], ["Al", 0.7274, 0.0907, 0.7335], ["Al", 0.0639, 0.3078, 0.7314], ["Al", 0.3689, 0.5129, 0.872], ["Al", 0.2814, 0.5026, 0.7763], ["Al", 0.4534, 0.231, 0.7923], ["O", 0.1294, 0.6135, 0.9129], ["O", 0.5734, 0.7616, 0.8943], ["Al", 0.2839, 0.1795, 0.8821], ["O", 0.3004, 0.9779, 0.7007], ["O", 0.6013, 0.1136, 0.7117], ["O", 0.7892, 0.004, 0.707], ["O", 0.3786, 0.6529, 0.7538], ["O", 0.8415, 0.1738, 0.9576], ["Al", 0.6638, 0.4678, 0.67], ["O", 0.0573, 0.3226, 0.9094], ["O", 0.9923, 0.9201, 0.7051], ["N", 0.5104, 0.1154, 0.8055], ["O", 0.0454, 0.3532, 0.696], ["O", 0.3791, 0.2257, 0.9616], ["Al", 0.8684, 0.5721, 0.8924], ["Al", 0.1464, 0.4962, 0.9372], ["Al", 0.5144, 0.7852, 0.7782], ["O", 0.7899, 0.141, 0.8087], ["O", 0.4629, 0.823, 0.7005], ["O", 0.4891, 0.5138, 0.9596], ["Al", 0.9575, 0.9625, 0.8835], ["O", 0.5718, 0.4079, 0.8024], ["Al", 0.1837, 0.4992, 0.6722], ["N", 0.6816, 0.8286, 0.9546], ["O", 0.9198, 0.1615, 0.7485], ["O", 0.9552, 0.7235, 0.9127], ["O", 0.511, 0.3072, 0.6914], ["Al", 0.0251, 0.6732, 0.9433], ["O", 0.665, 0.2936, 0.9606], ["O", 0.223, 0.195, 0.7073], ["O", 0.9692, 0.5537, 0.8648], ["O", 0.9709, 0.6429, 0.7081], ["O", 0.3687, 0.4668, 0.8043], ["O", 0.2374, 0.2185, 0.917], ["N", 0.0128, 0.5036, 0.6554], ["Al", 0.7533, 0.4971, 0.7942], ["Zr", 0.6327, 0.318, 0.7266], ["Al", 0.4916, 0.8089, 0.6631], ["O", 0.4364, 0.2452, 0.7529], ["Al", 0.0967, 0.0472, 0.7985], ["O", 0.3112, 0.6545, 0.9567], ["Al", 0.8585, 0.3876, 0.8465], ["O", 0.8842, 0.9488, 0.8048], ["O", 0.6968, 0.6572, 0.9166], ["O", 0.9719, 0.0091, 0.653], ["Al", 0.8288, 0.6304, 0.73], ["Al", 0.5238, 0.1092, 0.8441], ["O", 0.394, 0.5042, 0.9114], ["O", 0.1866, 0.6127, 0.703], ["Zr", 0.9505, 0.333, 0.7875], ["O", 0.6219, 0.9568, 0.7621], ["Al", 0.8246, 0.0096, 0.6691], ["Al", 0.0741, 0.1905, 0.9294], ["Zr", 0.3549, 0.349, 0.6782], ["Al", 0.643, 0.34, 0.8894], ["N", 0.1759, 0.8211, 0.9589], ["Al", 0.3302, 0.8321, 0.9433], ["O", 0.2284, 0.8032, 0.8554], ["O", 0.946, 0.0938, 0.8633], ["Al", 0.2623, 0.2105, 0.7454], ["O", 0.0667, 0.2025, 0.8088], ["O", 0.1163, 0.8213, 0.6537], ["Al", 0.9895, 0.6564, 0.6688], ["Zr", 0.9134, 0.9561, 0.739], ["Al", 0.2446, 0.3108, 0.8209], ["Al", 0.5476, 0.9092, 0.8927], ["O", 0.8001, 0.3998, 0.9106]]}, "definitions": "The barrier for holes is the channel's valence edge less the insulator's, and that for electrons is the insulator's conduction edge less the channel's. By our own rule, the glass's valence edge passes over one filled level for every 20 anions, which in oxides usually puts it 0.2 to 0.7 eV under the highest, and with nitrogen can put it further. Its conduction edge passes over up to as many empty levels that are spread over fewer than ten atoms.", "run_times": ["r²SCAN and HSE06 on the channel's crystal (4 atoms): 11 s on 16 vCPUs (Intel Xeon).", "melt, quench and vibrations of the glass with PET-MAD, 6 runs (124 atoms): 1,903 to 2,320 s each on 4 vCPUs (AMD EPYC).", "r²SCAN relaxation of the glass in the DFT code, 6 runs (124 atoms): 121 to 415 s each on 16 vCPUs (AMD EPYC, Intel Xeon).", "levels of the glass in the DFT code, once with HSE06 and twice with dielectric-dependent PBE0, 6 runs (124 atoms): 159 to 319 s each on 16 vCPUs (AMD EPYC, Intel Xeon).", "melt and quench of the insulator on the channel with PET-MAD, 10 runs (303 atoms): 1,510 to 3,004 s each on 16 vCPUs (AMD EPYC).", "r²SCAN relaxation of the stack in the DFT code, 10 runs (393 atoms): 268 to 513 s each on 16 vCPUs (AMD EPYC, Intel Xeon)."]}